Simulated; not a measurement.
{"formula": "K2TlUSe4", "space_group": "P2/m", "property": "Bader charges", "method": {"name": "r²SCAN+rVV10, with Bader's analysis of the density", "program": "our DFT code", "known_error": "In our tests on over 100 crystals, our DFT code's and VASP's mean charges of an element differed by 0.01 e in the median, and by about 0.3 e at most, in perchlorates, where our DFT code's match a calculation with all the electrons."}, "notes": ["Sites are numbered by element in the order of the structure's list, and are given only where an element's atoms differ by 0.05 e or more.", "A Bader charge is not an oxidation state: in a salt it's usually smaller, and in an alloy it also counts how the atoms share the space.", "Our own script averages the atoms' charges, and gives any maximum of the density on a bond between two like atoms of a non-metal or metalloid to those atoms.", "The values leave out spin–orbit coupling.", "The remaining notes are on the crystal's structure and ground state.", "A partly filled 5f shell has several states in r²SCAN, and a calculation can end in one that is up to 0.1 eV per atom above the lowest, with another gap and another ranking of the magnetic orders.", "The ground state's moments on uranium are the spins alone, without the orbital moments that spin–orbit coupling brings. The real moments on uranium, and their order, may be quite different, or they may vanish.", "r²SCAN puts the filled 5f levels of uranium too high and the empty ones too low, so the real gap may be much wider than r²SCAN's.", "The ground state's two gaps alone don't show whether spin–orbit coupling has inverted the bands.", "With spin–orbit coupling a gap in r²SCAN+rVV10 is usually too narrow, unless the bands are inverted, so it needn't be nearer the real one than the gap without.", "r²SCAN+rVV10 can choose the wrong magnetic order, or give one to a crystal that really has none."], "values": {"mean_charges_e": {"K": 0.81, "Tl": 0.52, "U": 1.99, "Se": -1.03}, "charges_of_unlike_sites_e": {"K1": 0.84, "K2": 0.78, "Se1": -0.98, "Se2": -1.08}, "mean_basin_volumes_Å3": {"K": 22.4, "Tl": 30.5, "U": 20.5, "Se": 38.0}}, "structure": {"cell": {"a": 7.714, "b": 4.293, "c": 7.878, "beta": 108.11}, "sites": [["K", "1a", 0, 0, 0], ["K", "1f", 0, 0.5, 0.5], ["Tl", "1e", 0.5, 0.5, 0], ["U", "1g", 0.5, 0, 0.5], ["Se", "2m", 0.2914, 0, 0.715], ["Se", "2n", 0.2952, 0.5, 0.2927]], "relaxed_in": "r²SCAN+rVV10", "starting_structure": "a calculated one from the Alexandria database"}, "ground_state": {"method": "r²SCAN+rVV10", "program": "our DFT code", "energy_above_hull_meV_per_atom": 30, "magnetic_order": "antiferromagnetic"}, "run_times": {"this_property": ["Our DFT code, r²SCAN+rVV10 single point with Bader charges (16 atoms, 192 k-points, spin-polarised): 51 s on 16 vCPUs (AMD EPYC)."]}}